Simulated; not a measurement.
{"formula": "Ba3CaRu2O9", "space_group": "P6_3/mmc", "property": "relaxed structure and formation energy", "method": {"name": "r²SCAN", "program": "dft", "known_error": "On oxides and halides in our tests, it missed measured formation enthalpies by 0.07 eV per atom and volumes by 1% on average. Its competing phases and elements may have used any of our builds. Put on one zero, their energies agreed within 0.13 meV per atom in nine of ten, but about one magnetic run in fifty ended in another state."}, "notes": ["The hull is built from a list of measured and predicted phases of these elements, in the same method. Most of those were relaxed by a learned potential and then loosely by DFT, which in a few left the potential's cell as it was.", "In our tests the cohesive energies of 22 transition metals missed by 0.4 eV per atom on average, and a compound carries its elements' errors in proportion.", "A label such as Ba1 counts that element's sites, in the structure's order.", "The formation energy is relative to bcc Ba, fcc Ca, hcp Ru and O₂ molecules.", "The calculation leaves out spin–orbit coupling, which is strong on Ru, and can change or remove the moments, and with them the order and any gap.", "r²SCAN can choose the wrong magnetic order, or give one to a crystal that really has none."], "caution": "Some of these results are doubtful; see the notes after them.", "structure": {"cell": {"a": 5.906, "c": 14.592}, "sites": [["Ba", "2b", 0, 0, 0.25], ["Ba", "4f", "1/3", "2/3", 0.0954], ["Ca", "2a", 0, 0, 0], ["Ru", "4f", "1/3", "2/3", 0.6585], ["O", "6h", 0.5155, 0.031, 0.25], ["O", "12k", 0.1779, 0.3558, 0.5896]], "relaxed_in": "r²SCAN", "before_relaxation": {"source": "a measured one from the Crystallography Open Database", "space_group": "P6_3/mmc", "cell": {"a": 5.891, "c": 14.571}, "sites": [["Ba", "2b", 0, 0, 0.25], ["Ba", "4f", "1/3", "2/3", 0.095], ["Ca", "2a", 0, 0, 0], ["Ru", "4f", "1/3", "2/3", 0.6591], ["O", "6h", 0.5153, 0.0306, 0.25], ["O", "12k", 0.1792, 0.3584, 0.5904]]}}, "values": {"formation_energy_eV_per_atom": -2.377, "energy_above_hull_meV_per_atom": 0, "cohesive_energy_eV_per_atom": 5.47, "band_gap_eV": 1.43, "gap_is_direct": true, "least_direct_gap_eV": 1.43, "density_g_per_cm3": 6.01, "volume_Å3_per_atom": 14.69, "magnetic_order": "antiferromagnetic", "kind_of_order_is_decided_in_this_method": true, "net_moment_μB_per_formula_unit": 0.0, "dimensions_of_bonding": 3, "is_polar": false, "nearest_neighbours_Å": {"Ru–O": 1.88, "Ca–O": 2.24, "Ba–O": 2.93}, "neighbours": {"Ba1": "12 O at 2.96 Å [BaO₁₂ anticuboctahedron]", "Ba2": "12 O (3 at 2.93, 6 at 2.96 and 3 at 3.13 Å) [BaO₁₂ cuboctahedron]", "Ca": "6 O at 2.24 Å [CaO₆ octahedron]", "Ru": "6 O (3 at 1.88 and 3 at 2.04 Å) [RuO₆ octahedron, angles 82 to 94°]", "O1": "2 Ru at 2.04 Å (82° apart) and 4 Ba (2 at 2.93 and 2 at 2.96 Å)", "O2": "1 Ru at 1.88 Å, 1 Ca at 2.24 Å and 4 Ba (3 at 2.96 and 1 at 3.13 Å)"}, "shortest_distances_of_other_pairs_Å": {"Ru–Ru": 2.67, "Ba–Ru": 3.53, "Ba–Ca": 3.65}, "lowest_mixture_of_other_formulas": [{"formula": "Ba2CaRuO6", "space_group": "Fm-3m", "share_of_atoms": 0.667, "formation_energy_eV_per_atom": -2.433, "structure_is_from": "OQMD"}, {"formula": "BaRuO3", "space_group": "P6_3/mmc", "share_of_atoms": 0.333, "formation_energy_eV_per_atom": -2.047, "structure_is_from": "the Materials Project"}], "energy_above_that_mixture_meV_per_atom": -73}, "measured": ["Measured at an unlisted temperature: a = 5.891 Å and c = 14.571 Å (Wilkens and Müller-Buschbaum, Journal of Alloys and Compounds, 1991; COD 2002536). The relaxed volume is 0.7% larger. In the measured cell, the relaxed fractional coordinates put every atom within 0.02 Å of its measured place.", "Measurements find no magnetic order, at 1.6 K, by neutron diffraction, on a polycrystal (with the Ru spins paired in nonmagnetic singlet dimers; Senn et al., Journal of Physics: Condensed Matter, 2013).", "Measured: volume 14.64 Å³/atom (diffraction).", "Measured: volume 14.60 Å³/atom (diffraction)."], "notes_on_the_results": {"notes": ["A learned potential took the relaxation's first steps, and DFT finished it. Its relaxation looked for no distortion of lower symmetry, except any that an order of spins or orbitals brings. A separate calculation of its harmonic phonons, in the same method, gave an imaginary mode. That may mean that the crystal would distort at 0 K, but in a metal or a magnet it can also be only an error of that calculation. These values are for the structure as given.", "Through its 12 O, Ba1 shares faces with 6 Ba, 2 Ca and 6 Ru, and corners with 12 Ba. Through its 12 O, Ba2 shares faces with 7 Ba, 3 Ca and 4 Ru, and corners with 9 Ba and 3 Ru. Through its 6 O, Ca shares faces with 8 Ba, and corners with 6 Ru. Through its 6 O, Ru shares faces with 7 Ba and 1 Ru, and corners with 3 Ba and 3 Ca.", "Another structure of this formula, one from the Materials Project in space group P-3m1, lies 1 meV per atom below the crystal, which counts as a tie, and its volume is about 5% smaller.", "The relaxed crystal is itself among the listed phases, one from the Materials Project, and the Materials Project or the COD lists a sample in its space group.", "The band gap is direct, at M. The conduction bands are as low at L, to within 0.01 eV.", "Without a U, the gap in r²SCAN of a compound with moments on an open d shell can be several times too narrow."]}, "run_times": {"relaxation_and_ground_state": ["r²SCAN single point, 5 runs (30 atoms): from 13 s (50 k-points, light settings) to 38 s (50 k-points, spin-polarised, light settings) on 4 vCPUs (AMD EPYC), summing to 2.3 min.", "r²SCAN single point, 10 runs (spin-polarised): from 9 s (30 atoms, 50 k-points, light settings) to 34 s (60 atoms, 36 k-points, light settings) on 16 vCPUs, summing to 3.7 min.", "r²SCAN relaxation, 4 runs (spin-polarised): from 21 s (30 atoms, 50 k-points, 6 steps) to 36 s (60 atoms, 12 k-points, 7 steps) on 16 vCPUs, summing to 1.8 min.", "r²SCAN single point, 2 runs (30 atoms, spin-polarised): 46 s (32 k-points) and 59 s (192 k-points) on 4 vCPUs.", "r²SCAN single point (30 atoms, 147 k-points, spin-polarised): 17 s on 16 vCPUs (AMD EPYC).", "r²SCAN relaxation (30 atoms, 50 k-points, spin-polarised, 7 steps): 25 s on 16 vCPUs (AMD EPYC).", "r²SCAN single point with band energies, 2 runs (30 atoms, 147 k-points, spin-polarised): 46 s (bands at 23 k-points) and 50 s (bands at 41 k-points) on 16 vCPUs (AMD EPYC).", "Together these used 2.4 vCPU-hours."]}}